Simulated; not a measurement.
{"formula": "Cu2Mg2(PO4)2(OH)2·5H2O", "space_group": "C2/c", "property": "effective masses", "method": {"name": "r²SCAN+rVV10 without spin–orbit coupling or phonons, as the bare bands' conductivity masses, averaged over each edge's carriers at 300 K", "program": "The DFT code and BoltzTraP2 26.3.1"}, "notes": ["The layers lie in the bc plane.", "A carrier's mass is the harmonic mean over directions.", "The distance to the next band is the least at one k-point, among the states within 0.1 eV of the edge.", "The moments are held in their order, which a real crystal may have lost at 300 K. Another order, even of nearly the same energy, can halve or double a heavy mass.", "Values are capped at 50 mₑ. A heavier mass is only rough, and the interpolation's noise can make it far too light.", "Coordinates of k are in the reciprocal axes of the conventional cell.", "The remaining notes are on the crystal's structure and ground state.", "Without a U, the gap in r²SCAN+rVV10 of a compound with moments on an open d shell can be several times too narrow.", "r²SCAN+rVV10 can choose the wrong magnetic order, or give one to a crystal that really has none."], "caution": "Some of these results are doubtful; see the notes after them.", "values": {"electron_mass_mₑ": "over 50", "electron_masses_by_direction_mₑ": {"along b": "over 50", "along c": "over 50", "normal to the bc plane": "over 50"}, "electron_mass_within_layers_mₑ": "over 50", "electron_density_of_states_mass_mₑ": 18, "effective_density_of_conduction_states_at_300_K_per_cm3": 1.9e+21, "conduction_bottom_at": "zone-boundary point k = (0.5, 0.5, −0.5)", "distance_to_the_next_conduction_band_of_its_spin_eV": 0.12, "hole_mass_mₑ": 26, "hole_masses_by_direction_mₑ": {"along b": 9.2, "along c": "over 50", "normal to the bc plane": "over 50"}, "hole_mass_within_layers_mₑ": 18, "hole_density_of_states_mass_mₑ": 13, "effective_density_of_valence_states_at_300_K_per_cm3": 1.1e+21, "valence_top_at": "zone-boundary point k = (0.5, 0.5, −0.5)", "distance_to_the_next_valence_band_of_its_spin_eV": 0.0}, "structure": {"cell": {"a": 22.185, "b": 5.006, "c": 10.439, "beta": 100.1}, "sites": [["Cu", "8f", 0.246, 0.149, 0.3682], ["Mg", "8f", 0.1204, 0.1578, 0.466], ["H", "8f", 0.005, 0.2157, 0.0668], ["H", "8f", 0.0195, 0.4477, 0.3589], ["H", "8f", 0.0368, 0.1894, 0.7681], ["H", "8f", 0.0943, 0.0679, 0.1689], ["H", "8f", 0.1047, 0.3176, 0.0877], ["H", "8f", 0.2297, 0.1046, 0.07], ["P", "8f", 0.1552, 0.3238, 0.7734], ["O", "4e", 0, 0.6994, 0.25], ["O", "8f", 0.0328, 0.2882, 0.4113], ["O", "8f", 0.0865, 0.135, 0.0786], ["O", "8f", 0.1142, 0.1036, 0.813], ["O", "8f", 0.1359, 0.3943, 0.6293], ["O", "8f", 0.1579, 0.4307, 0.3588], ["O", "8f", 0.2135, 0.0543, 0.5224], ["O", "8f", 0.2231, 0.2045, 0.7855]], "relaxed_in": "r²SCAN+rVV10", "starting_structure": "a calculated one from the Materials Project"}, "ground_state": {"method": "r²SCAN+rVV10", "program": "dft", "energy_above_hull_meV_per_atom": 1, "magnetic_order": "antiferromagnetic"}, "notes_on_the_results": {"notes": ["Electrons, whose edge lies at the zone-boundary point k = (0.5, 0.5, −0.5): 70 mₑ along b, 92 along c and 7300 normal to the bc plane, with a harmonic mean of 120. Within the layers the mass runs from 70 mₑ along b to 92 along c, with a harmonic mean of 79. Their density-of-states mass, with all bands and valleys, is 18.0 mₑ. At the edge's own wavevector, the next band of its spin lies 0.13 eV higher. Among the states within 0.1 eV of the edge, that vertical distance falls to about 0.12 eV.", "The valence band comes within 0.02 eV of its top at the zone-boundary point k = (0.5, 0.5, −0.5) too.", "Holes, whose edge lies at the zone-boundary point k = (0.5, 0.5, −0.5): 9.21 mₑ along b, 170 along c and 2500 normal to the bc plane, with a harmonic mean of 26.1. Within the layers the mass runs from 9.21 mₑ along b to 170 along c, with a harmonic mean of 17.5, or 15.6 with the heavier counted as 50. Their band comes within 0.02 eV of that edge at the zone-boundary point k = (0.5, 0.5, −0.5), where the gap counts as direct. Their density-of-states mass, with all bands and valleys, is 12.6 mₑ. At the edge's own wavevector, the next band of its spin lies 0.05 eV lower. Among the states within 0.1 eV of the edge, that vertical distance falls to zero.", "The gap of these bands, 1.72 eV, is well under HSE06's, 4.36, but HSE06 can overstate the gaps of such compounds, so either may be the nearer.", "The remaining notes are on the crystal's structure and ground state.", "The crystal's relaxation began in space group Cc with 66 atoms in the primitive cell, and ended within 0.03 Å of the higher symmetry of space group C2/c."], "on_the_method": {"known_error": "We have no test on magnets or on bands as narrow as its electrons' and holes', whose masses depend strongly on the functional, and whose real carriers often hop as small polarons."}}, "run_times": {"this_property": ["r²SCAN+rVV10 single point with band energies, 6 runs (66 atoms, 80 k-points, spin-polarised): from 2.4 min (bands at 28 k-points) to 6.4 min (bands at 160 k-points) on 16 vCPUs (AMD EPYC), summing to 29 min.", "BoltzTraP2, band interpolation and Boltzmann transport (66 atoms, 14 bands, 55 irreducible k-points): 5 s on 4 vCPUs (AMD EPYC).", "Together these used 7.7 vCPU-hours."]}}